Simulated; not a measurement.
{"material": "amorphous SiO₂/largely crystalline HfO₂ with an oxide layer of 50% Ga and 50% Sn", "family": "dipole layers between amorphous silica and largely crystalline hafnia", "design": {"dopant": "Sn", "codopant": "Ga", "share": 50}, "added_cations_1e14_per_cm2": {"Ga": 3.63, "Sn": 3.63}, "method": "Learned potentials made this structure. NEP89 quenched the two films, and PET-MAD relaxed them, and then, with every mass set to 25 u, melted the middle of the stack at 5000 K, held it at 3200 K for 4.5 ps, cooled it to 1400 K in 9 ps and then to 100 K, and relaxed it. r²SCAN at 500 eV (PAW, Γ point, dipole correction) then relaxed it for up to 12 steps, towards 0.12 eV/Å. Atoms tagged 0 stayed where the potentials put them, and those tagged 2 moved as one body. The undoped stacks' and crystalline oxides' values were calculated beforehand in the DFT code, with the same PAW files. A threshold shift is the vacuum step of a blank, which is the same stack with a layer of HfO₂, less this stack's.", "check_against_measurements": "This method missed its check: for six elements, differences between mean shifts were 0.32 V off, where 0.25 was allowed and predicting no change gives 0.44. That supports a large change's direction, and not its size. The other quantities are unchecked. No measured shift was compared for Ga. No measured shift was compared for Sn.", "limits": "There is no silicon channel, gate metal or fixed charge, and the layer was put at the interface by hand. The potentials have no explicit long-range electrostatics. PET-MAD's energies favour large dipoles more than r²SCAN's do, so it probably exaggerates differences between layers. The slab's free faces can set its gap. The melt's height is fixed by an assumed volume for each oxide, which the added thickness mostly repeats.", "note": "This is one small glass. Its step scatters from glass to glass by 0.6 to 1.2 V, depending on the layer, so only the mean of many is a prediction. A state's shares are as the DFT code divides it among the atoms, and another division would give other shares.", "zero_of_the_shifts": "The blank only adds HfO₂ to HfO₂, which should shift nothing, yet its vacuum step lies 0.26 ± 0.05 V from that of the stack with no layer, for an unknown cause. So the zero of these shifts is unsure by about that much, and those from the blank were mostly more negative than the measured ones.", "threshold_shift_of_all_cells_V": {"mean": 0.035, "standard_error": 0.071, "cells": 122, "mean_from_the_stack_with_no_layer": 0.296}, "r2SCAN": {"vacuum_step_hafnia_less_silica_eV": -2.059, "slab_gap_eV": 3.098, "highest_filled_state_shares": {"Si": 0.0, "O": 0.94, "Hf": 0.01, "Sn": 0.0, "Ga": 0.06}, "lowest_empty_state_shares": {"Si": 0.02, "O": 0.57, "Hf": 0.05, "Sn": 0.34, "Ga": 0.03}, "threshold_shift_V": 1.438, "largest_force_left_eV_per_angstrom": 0.317, "dopants": {"Ga": {"effective_coordination_number": 3.99, "oxygen_bond_angstrom": 1.862, "share_of_its_oxygens_on_Si": 0.33, "share_of_its_oxygens_on_Hf": 0.73}, "Sn": {"effective_coordination_number": 5.05, "oxygen_bond_angstrom": 2.025, "share_of_its_oxygens_on_Si": 0.25, "share_of_its_oxygens_on_Hf": 0.85}}, "Si_O_Si_bridges": 39, "oxygens_on_one_Si": 18, "O_O_bonds": 0}, "structure_from_the_learned_potentials": {"cell_angstrom": [10.5, 10.5, 29.0], "elements": "Si O O Si Si O O O O Si O O O Si O Si O Si O O O O Si O Si Si Si Si O O Si O O O Si Si Si Si O O O O Si O O O Si O O O O O O O O Si O O O O O O O O O Si O Si O Si O Si O O O Hf O O Hf O Hf Hf Hf O O Hf Hf O Hf O O O Hf O Hf O O O O O Hf Hf O O Hf O Hf O O O O O O Hf Hf O O Hf O O O O O Hf O Hf O O O Hf O Hf O O O Hf Hf O O Hf O O O O O O O O O Sn Ga O Sn O O O Ga O Ga Ga Sn Sn O O O O", "tags": "0111101011101010110111000111001100110100100001010011111111011110001000012122112121212112222112111121222122111121111221221211222222122112121121211111111111111111111111", "positions_angstrom": [[6.169, 8.598, 8.422], [0.501, 0.107, 11.466], [9.934, 3.11, 9.704], [9.569, 10.104, 10.897], [8.016, 2.892, 17.04], [3.147, 6.063, 6.663], [0.507, 2.812, 12.28], [7.966, 6.501, 5.92], [5.612, 7.989, 9.84], [1.032, 7.74, 12.708], [7.259, 9.4, 18.467], [3.481, 0.656, 8.083], [5.835, 5.555, 10.985], [1.668, 5.991, 7.353], [1.873, 3.339, 14.78], [1.436, 3.488, 6.054], [1.972, 9.082, 12.96], [1.805, 0.094, 12.394], [7.749, 8.847, 8.614], [8.856, 4.248, 11.683], [5.035, 1.201, 10.096], [3.286, 5.604, 10.796], [9.06, 3.06, 6.4], [9.16, 4.525, 7.044], [2.323, 1.757, 8.27], [10.292, 3.783, 11.118], [4.481, 4.916, 11.62], [1.837, 6.139, 10.378], [2.502, 4.258, 5.041], [5.231, 5.897, 5.263], [8.748, 7.815, 9.344], [0.777, 4.978, 10.729], [0.892, 1.212, 8.792], [1.892, 6.64, 8.833], [6.426, 7.067, 10.94], [0.743, 0.528, 15.209], [6.396, 6.218, 6.407], [3.729, 6.787, 16.26], [6.425, 4.864, 7.344], [9.197, 1.808, 7.433], [8.498, 9.947, 12.078], [5.918, 7.503, 7.263], [6.14, 3.351, 6.767], [2.119, 2.193, 6.718], [5.834, 2.175, 7.837], [2.88, 2.652, 9.529], [3.899, 4.96, 5.69], [6.466, 10.19, 14.134], [10.445, 3.09, 5.459], [4.702, 3.563, 6.018], [1.562, 6.484, 13.565], [3.0, 0.918, 11.673], [1.378, 7.445, 11.166], [10.197, 4.222, 14.201], [7.968, 6.942, 10.453], [3.789, 2.014, 10.752], [6.598, 3.326, 13.715], [9.024, 0.695, 9.827], [7.493, 2.953, 5.885], [4.352, 3.289, 11.55], [9.948, 7.921, 13.046], [9.855, 8.736, 10.052], [1.6, 0.904, 13.819], [9.209, 6.753, 8.251], [0.376, 6.528, 6.433], [5.028, 0.92, 8.501], [7.832, 6.033, 14.221], [9.854, 1.72, 8.916], [5.696, 10.062, 8.001], [9.309, 6.097, 6.803], [1.32, 4.409, 7.414], [0.562, 2.797, 13.925], [7.314, 10.197, 22.141], [7.443, 2.026, 15.852], [2.061, 2.462, 23.907], [5.565, 3.833, 22.432], [5.566, 3.703, 20.273], [3.665, 9.075, 18.34], [3.816, 6.417, 23.534], [3.604, 1.192, 18.091], [2.064, 3.832, 22.434], [8.07, 6.158, 16.233], [9.064, 9.083, 22.434], [0.844, 8.509, 18.045], [5.567, 5.271, 23.958], [7.121, 7.704, 19.758], [0.425, 7.588, 19.815], [7.313, 7.671, 21.95], [0.316, 6.418, 23.534], [0.311, 7.67, 21.95], [9.064, 7.713, 23.907], [7.313, 6.475, 18.187], [2.739, 2.747, 16.713], [5.566, 0.022, 23.957], [3.791, 2.411, 19.816], [2.174, 7.237, 16.068], [4.72, 7.773, 15.521], [2.15, 6.335, 19.71], [2.061, 7.712, 23.909], [10.195, 1.754, 14.889], [2.063, 9.082, 22.436], [7.316, 6.418, 23.534], [3.809, 7.67, 21.951], [5.659, 1.227, 19.729], [0.314, 1.169, 23.532], [0.314, 10.196, 22.144], [0.09, 1.925, 19.902], [5.491, 6.374, 19.974], [5.568, 10.458, 16.526], [3.556, 5.303, 15.553], [0.31, 2.42, 21.948], [4.169, 6.538, 17.833], [1.725, 4.637, 16.999], [1.274, 5.407, 15.163], [5.567, 5.019, 18.41], [9.064, 0.021, 23.958], [3.808, 2.42, 21.948], [7.417, 2.445, 19.874], [0.316, 4.947, 22.145], [2.065, 0.02, 23.958], [2.146, 3.689, 20.358], [5.562, 2.463, 23.903], [8.755, 0.892, 20.407], [3.762, 7.528, 19.752], [2.067, 5.27, 23.959], [3.815, 1.169, 23.532], [9.062, 2.463, 23.903], [3.815, 4.946, 22.144], [5.562, 7.713, 23.906], [9.065, 3.834, 22.432], [9.14, 3.491, 20.319], [7.315, 1.17, 23.53], [3.814, 10.196, 22.144], [9.06, 8.546, 20.142], [1.753, 0.839, 16.458], [5.564, 9.084, 22.433], [5.314, 10.264, 18.466], [7.31, 2.422, 21.947], [5.481, 8.894, 20.203], [8.056, 8.523, 13.384], [9.066, 5.272, 23.958], [10.167, 5.922, 19.106], [7.315, 4.949, 22.142], [2.078, 8.833, 20.316], [0.095, 9.581, 15.359], [0.958, 2.76, 18.273], [6.541, 7.762, 12.395], [10.138, 6.555, 15.966], [0.06, 0.202, 18.766], [8.284, 4.299, 13.516], [0.557, 8.105, 16.297], [4.461, 5.281, 13.174], [2.011, 10.267, 18.551], [2.09, 1.095, 20.106], [4.525, 2.507, 15.45], [8.644, 1.851, 18.162], [6.024, 8.984, 15.476], [8.752, 4.232, 16.521], [6.01, 1.235, 15.13], [8.815, 10.227, 18.998], [5.165, 4.34, 14.728], [1.202, 4.709, 18.883], [6.876, 3.464, 18.126], [3.92, 3.708, 18.182], [7.685, 8.164, 15.508], [6.128, 5.185, 16.294]]}, "structure_after_r2SCAN": {"cell_angstrom": [10.5, 10.5, 29.0], "elements": "Si O O Si Si O O O O Si O O O Si O Si O Si O O O O Si O Si Si Si Si O O Si O O O Si Si Si Si O O O O Si O O O Si O O O O O O O O Si O O O O O O O O O Si O Si O Si O Si O O O Hf O O Hf O Hf Hf Hf O O Hf Hf O Hf O O O Hf O Hf O O O O O Hf Hf O O Hf O Hf O O O O O O Hf Hf O O Hf O O O O O Hf O Hf O O O Hf O Hf O O O Hf Hf O O Hf O O O O O O O O O Sn Ga O Sn O O O Ga O Ga Ga Sn Sn O O O O", "tags": "0111101011101010110111000111001100110100100001010011111111011110001000012122112121212112222112111121222122111121111221221211222222122112121121211111111111111111111111", "positions_angstrom": [[6.169, 8.598, 8.422], [0.33, 0.275, 11.644], [9.933, 3.092, 9.798], [9.5, 10.142, 10.931], [7.914, 3.69, 17.119], [3.147, 6.063, 6.663], [0.609, 3.304, 12.35], [7.966, 6.501, 5.92], [5.558, 8.033, 9.821], [1.143, 7.942, 12.656], [7.178, 10.161, 18.563], [3.481, 0.656, 8.083], [5.653, 5.629, 10.967], [1.668, 5.991, 7.353], [1.804, 3.985, 14.88], [1.436, 3.488, 6.054], [1.988, 9.305, 12.959], [1.732, 0.32, 12.46], [7.749, 8.847, 8.614], [8.704, 4.216, 11.822], [5.015, 1.22, 10.097], [3.022, 5.383, 10.763], [9.06, 3.06, 6.4], [9.16, 4.525, 7.044], [2.323, 1.757, 8.27], [10.16, 3.967, 11.126], [4.318, 4.939, 11.595], [1.714, 6.207, 10.368], [2.502, 4.258, 5.041], [5.231, 5.897, 5.263], [8.735, 7.812, 9.361], [0.384, 5.327, 10.659], [0.892, 1.212, 8.792], [1.892, 6.64, 8.833], [6.322, 7.107, 10.929], [0.757, 1.106, 15.202], [6.396, 6.218, 6.407], [3.629, 7.645, 16.283], [6.425, 4.864, 7.344], [9.197, 1.808, 7.433], [8.351, 9.924, 12.038], [5.918, 7.503, 7.263], [6.14, 3.351, 6.767], [2.119, 2.193, 6.718], [5.834, 2.175, 7.837], [2.905, 2.704, 9.473], [3.899, 4.96, 5.69], [5.866, 11.253, 14.05], [10.445, 3.09, 5.459], [4.702, 3.563, 6.018], [1.706, 6.747, 13.568], [2.873, 1.049, 11.593], [1.541, 7.595, 11.14], [10.09, 4.819, 14.251], [7.892, 6.962, 10.47], [3.782, 2.074, 10.727], [6.307, 3.93, 13.751], [9.005, 0.687, 9.799], [7.493, 2.953, 5.885], [4.359, 3.316, 11.57], [10.058, 8.037, 13.004], [9.821, 8.739, 10.124], [1.714, 1.144, 13.885], [9.209, 6.753, 8.251], [0.376, 6.528, 6.433], [5.028, 0.92, 8.501], [7.881, 6.409, 14.261], [9.854, 1.72, 8.916], [5.696, 10.062, 8.001], [9.309, 6.097, 6.803], [1.32, 4.409, 7.414], [0.538, 3.492, 13.96], [7.201, 11.02, 22.213], [7.451, 2.984, 15.763], [1.948, 3.285, 23.979], [5.452, 4.656, 22.504], [5.467, 4.509, 20.346], [3.557, 9.884, 18.381], [3.703, 7.24, 23.606], [3.501, 1.978, 18.156], [1.951, 4.655, 22.506], [7.936, 6.86, 16.3], [8.95, 9.906, 22.506], [0.75, 9.282, 18.121], [5.454, 6.094, 24.03], [7.016, 8.495, 19.824], [0.319, 8.389, 19.896], [7.2, 8.494, 22.022], [0.203, 7.241, 23.606], [0.198, 8.493, 22.022], [8.951, 8.536, 23.979], [7.21, 7.277, 18.218], [2.644, 3.458, 16.798], [5.453, 0.844, 24.029], [3.701, 3.199, 19.89], [2.04, 7.996, 16.059], [4.618, 8.704, 15.652], [2.055, 7.132, 19.782], [1.948, 8.534, 23.981], [10.247, 2.325, 14.788], [1.95, 9.905, 22.508], [7.203, 7.241, 23.605], [3.696, 8.493, 22.023], [5.549, 2.021, 19.768], [0.201, 1.992, 23.604], [0.201, 11.019, 22.216], [0.004, 2.726, 19.999], [5.38, 7.169, 20.021], [5.735, 11.31, 16.62], [3.499, 6.176, 15.56], [0.197, 3.243, 22.02], [4.046, 7.341, 17.866], [1.71, 5.385, 17.059], [1.122, 6.104, 15.266], [5.427, 5.815, 18.463], [8.951, 0.844, 24.03], [3.695, 3.243, 22.02], [7.3, 3.245, 19.942], [0.203, 5.77, 22.216], [1.952, 0.843, 24.03], [2.021, 4.481, 20.43], [5.448, 3.286, 23.975], [8.655, 1.709, 20.487], [3.658, 8.341, 19.8], [1.954, 6.093, 24.031], [3.702, 1.992, 23.604], [8.948, 3.286, 23.975], [3.702, 5.769, 22.216], [5.449, 8.536, 23.978], [8.952, 4.657, 22.504], [9.027, 4.292, 20.377], [7.202, 1.992, 23.602], [3.7, 11.019, 22.216], [8.959, 9.348, 20.228], [1.659, 1.523, 16.526], [5.451, 9.907, 22.505], [5.233, 11.058, 18.482], [7.197, 3.245, 22.019], [5.372, 9.688, 20.256], [8.091, 8.411, 13.281], [8.952, 6.094, 24.03], [10.095, 6.726, 19.158], [7.202, 5.772, 22.214], [1.972, 9.632, 20.381], [-0.053, 10.257, 15.443], [0.811, 3.554, 18.342], [6.428, 7.782, 12.393], [10.004, 7.301, 16.016], [-0.042, 1.0, 18.866], [8.154, 4.571, 13.644], [0.444, 8.833, 16.39], [4.128, 5.482, 13.092], [1.896, 11.054, 18.593], [2.003, 1.88, 20.166], [4.417, 3.345, 15.675], [8.438, 2.565, 18.204], [5.912, 9.916, 15.274], [8.733, 5.034, 16.737], [5.892, 2.175, 15.16], [8.702, 11.048, 19.066], [4.993, 5.111, 14.772], [1.121, 5.497, 18.936], [6.74, 4.247, 18.17], [3.808, 4.498, 18.287], [7.466, 8.798, 15.206], [6.043, 5.942, 16.303]]}, "run_times": ["melt and quench of 2 cells with the learned potential PET-MAD, 64 runs (166 atoms): 2,485 to 5,979 s each on 4 vCPUs (AMD EPYC, Intel Xeon).", "r²SCAN relaxation, 128 runs (166 atoms): 150 to 1,558 s each on 16 vCPUs (AMD EPYC, Intel Xeon).", "HSE06 single point, 4 runs (166 atoms): 434 to 637 s each on 16 vCPUs (AMD EPYC)."]}